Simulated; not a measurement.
{"material": "amorphous SiO₂/largely crystalline HfO₂ with an oxide layer of 50% Ac and 50% Ge", "family": "dipole layers between amorphous silica and largely crystalline hafnia", "design": {"dopant": "Ge", "codopant": "Ac", "share": 50}, "added_cations_1e14_per_cm2": {"Ac": 3.63, "Ge": 3.63}, "method": "Learned potentials made this structure. NEP89 quenched the two films, and PET-MAD relaxed them, and then, with every mass set to 25 u, melted the middle of the stack at 5000 K, held it at 3200 K for 4.5 ps, cooled it to 1400 K in 9 ps and then to 100 K, and relaxed it. r²SCAN at 500 eV (PAW, Γ point, dipole correction) then relaxed it for up to 12 steps, towards 0.12 eV/Å. Atoms tagged 0 stayed where the potentials put them, and those tagged 2 moved as one body. The undoped stacks' and crystalline oxides' values were calculated beforehand in the DFT code, with the same PAW files. A threshold shift is the vacuum step of a blank, which is the same stack with a layer of HfO₂, less this stack's.", "check_against_measurements": "This method missed its check: for six elements, differences between mean shifts were 0.32 V off, where 0.25 was allowed and predicting no change gives 0.44. That supports a large change's direction, and not its size. The other quantities are unchecked. No measured shift was compared for Ac. No measured shift was compared for Ge.", "limits": "There is no silicon channel, gate metal or fixed charge, and the layer was put at the interface by hand. The potentials have no explicit long-range electrostatics. PET-MAD's energies favour large dipoles more than r²SCAN's do, so it probably exaggerates differences between layers. The slab's free faces can set its gap. The melt's height is fixed by an assumed volume for each oxide, which the added thickness mostly repeats.", "note": "This is one small glass. Its step scatters from glass to glass by 0.6 to 1.2 V, depending on the layer, so only the mean of many is a prediction. A state's shares are as the DFT code divides it among the atoms, and another division would give other shares.", "zero_of_the_shifts": "The blank only adds HfO₂ to HfO₂, which should shift nothing, yet its vacuum step lies 0.26 ± 0.05 V from that of the stack with no layer, for an unknown cause. So the zero of these shifts is unsure by about that much, and those from the blank were mostly more negative than the measured ones.", "threshold_shift_of_all_cells_V": {"mean": -0.442, "standard_error": 0.082, "cells": 124, "mean_from_the_stack_with_no_layer": -0.177}, "r2SCAN": {"vacuum_step_hafnia_less_silica_eV": -0.242, "slab_gap_eV": 3.526, "highest_filled_state_shares": {"O": 0.96, "Si": 0.0, "Hf": 0.04, "Ge": 0.0, "Ac": 0.0}, "lowest_empty_state_shares": {"O": 0.6, "Si": 0.05, "Hf": 0.17, "Ge": 0.14, "Ac": 0.03}, "threshold_shift_V": -1.757, "largest_force_left_eV_per_angstrom": 0.554, "dopants": {"Ac": {"effective_coordination_number": 6.01, "oxygen_bond_angstrom": 2.542, "share_of_its_oxygens_on_Si": 0.71, "share_of_its_oxygens_on_Hf": 0.38}, "Ge": {"effective_coordination_number": 3.97, "oxygen_bond_angstrom": 1.75, "share_of_its_oxygens_on_Si": 0.33, "share_of_its_oxygens_on_Hf": 0.6}}, "Si_O_Si_bridges": 39, "oxygens_on_one_Si": 18, "O_O_bonds": 0}, "HSE06_on_that_structure": {"vacuum_step_hafnia_less_silica_eV": -0.32, "slab_gap_eV": 4.596}, "structure_from_the_learned_potentials": {"cell_angstrom": [10.5, 10.5, 30.0], "elements": "O O O O Si O O Si O O O Si O O Si O O Si O O O O O O O O O O Si O Si O Si O O Si O Si O O O O Si O Si O O Si O O Si Si Si O O Si O O O O O Si Si O Si Si O Si Si Si O O O O O O O O O O O Hf Hf O Hf Hf O O O O O O O O O O O O O Hf O Hf O Hf O O O Hf O O O O Hf O O O O O Hf O Hf O Hf Hf Hf Hf Hf Hf Hf Hf O O O Hf Hf O O Hf O O O Hf O Hf O Ge O O O O O Ge O O O O Ge O Ac Ac O Ac Ac O Ge O", "tags": "1011110101001111001100110100100110001000100101010101011100000001010010011121111122212121112221212222221212111222111122121121111121221222222211121111111111111111111111", "positions_angstrom": [[1.136, 2.112, 9.894], [8.316, 8.392, 5.672], [2.736, 8.532, 11.835], [0.799, 3.646, 11.798], [1.286, 4.84, 12.718], [9.365, 7.848, 13.095], [6.318, 6.711, 5.494], [4.904, 3.658, 10.638], [1.421, 1.264, 5.748], [5.184, 2.321, 9.712], [6.534, 1.057, 6.173], [5.37, 5.598, 6.186], [6.202, 0.028, 10.644], [4.463, 4.9, 9.649], [6.24, 10.145, 12.232], [9.218, 6.17, 10.277], [9.181, 1.003, 5.814], [1.27, 0.757, 9.045], [9.922, 3.882, 20.829], [9.729, 1.408, 11.6], [0.269, 9.429, 5.948], [5.67, 9.144, 5.98], [10.467, 5.504, 13.331], [3.264, 7.167, 9.71], [2.613, 5.385, 7.789], [6.808, 8.723, 12.6], [7.86, 4.992, 8.35], [8.038, 2.604, 7.53], [3.29, 7.041, 11.392], [3.978, 0.631, 5.949], [2.709, 4.539, 6.404], [4.714, 6.707, 11.93], [3.224, 10.116, 11.895], [3.137, 3.019, 6.702], [5.168, 0.045, 8.246], [8.206, 8.943, 8.573], [1.064, 9.948, 9.928], [0.126, 0.5, 6.331], [1.202, 4.577, 5.812], [2.591, 0.856, 8.118], [2.075, 6.023, 11.882], [9.595, 8.329, 7.994], [6.825, 8.054, 6.255], [4.675, 10.294, 12.759], [2.78, 1.459, 6.617], [2.06, 4.075, 13.947], [8.992, 4.563, 6.01], [9.185, 6.378, 13.725], [10.44, 6.802, 6.02], [0.266, 2.775, 15.515], [10.389, 5.257, 6.493], [9.63, 1.694, 15.862], [3.793, 6.082, 8.629], [2.228, 0.516, 12.715], [9.377, 3.545, 10.01], [1.53, 3.814, 15.534], [3.939, 5.173, 5.517], [8.042, 10.459, 8.007], [7.034, 8.044, 7.884], [0.086, 0.824, 7.944], [4.993, 6.322, 7.586], [9.786, 8.22, 6.379], [7.77, 4.099, 7.0], [8.292, 8.805, 10.146], [9.235, 4.966, 9.219], [5.025, 0.696, 9.718], [6.305, 4.276, 6.342], [5.329, 0.082, 6.623], [10.475, 2.682, 10.826], [7.97, 1.132, 6.895], [10.423, 5.112, 8.127], [3.66, 0.176, 10.431], [1.76, 1.518, 18.75], [4.499, 3.711, 20.949], [5.761, 7.262, 24.452], [1.922, 9.142, 18.812], [6.892, 3.375, 19.808], [10.026, 0.527, 16.977], [2.767, 3.01, 16.151], [9.194, 4.95, 17.713], [8.523, 2.01, 22.69], [1.803, 9.007, 24.078], [4.39, 0.259, 22.979], [6.818, 0.798, 19.407], [9.637, 3.761, 22.979], [1.27, 6.064, 20.54], [5.801, 5.505, 22.496], [9.421, 2.36, 18.878], [9.396, 0.776, 14.466], [4.318, 0.285, 20.84], [8.202, 7.257, 24.504], [2.951, 0.258, 24.503], [3.274, 5.509, 22.691], [5.045, 8.031, 19.49], [0.51, 7.26, 24.45], [5.972, 3.69, 14.224], [5.761, 3.758, 24.454], [0.553, 9.007, 22.493], [2.951, 3.758, 24.506], [1.802, 5.508, 24.078], [8.202, 0.258, 24.502], [7.055, 9.007, 24.08], [9.337, 7.955, 17.971], [1.803, 2.006, 24.078], [3.999, 5.545, 18.764], [0.551, 5.509, 22.492], [2.413, 0.188, 16.119], [3.408, 9.055, 20.09], [8.504, 3.218, 13.196], [3.274, 2.01, 22.69], [8.525, 9.008, 22.689], [8.522, 5.509, 22.688], [8.704, 0.459, 18.899], [4.338, 10.309, 18.235], [6.335, 7.81, 17.201], [8.218, 2.376, 16.2], [8.202, 3.76, 24.506], [5.801, 2.0, 22.496], [1.114, 9.682, 17.128], [0.551, 1.999, 22.494], [3.349, 1.406, 17.444], [9.946, 0.461, 20.524], [7.054, 2.006, 24.08], [6.111, 9.469, 18.427], [10.403, 6.337, 17.033], [8.556, 4.223, 19.406], [5.823, 6.297, 18.401], [0.522, 2.17, 20.212], [4.388, 3.76, 22.982], [5.564, 2.004, 20.407], [2.951, 7.258, 24.504], [5.802, 9.006, 22.496], [4.323, 2.662, 18.762], [9.64, 0.259, 22.977], [7.054, 5.508, 24.08], [3.274, 9.008, 22.689], [0.511, 3.76, 24.448], [4.389, 7.26, 22.98], [5.761, 0.259, 24.452], [0.51, 0.259, 24.45], [9.875, 7.083, 20.752], [6.416, 3.164, 16.138], [7.548, 6.212, 19.536], [9.639, 7.259, 22.977], [0.978, 6.317, 18.667], [7.05, 4.145, 12.942], [1.913, 4.053, 20.098], [7.585, 10.211, 17.244], [1.233, 5.254, 16.058], [7.088, 0.838, 12.993], [7.764, 5.77, 13.031], [8.709, 1.5, 13.004], [4.014, 3.278, 11.887], [6.392, 4.207, 11.304], [2.724, 7.318, 20.853], [7.814, 9.096, 19.756], [3.571, 4.08, 19.53], [6.22, 4.75, 17.205], [8.372, 8.796, 15.57], [0.043, 8.2, 10.947], [8.934, 6.431, 15.308], [6.843, 6.974, 10.968], [3.683, 2.026, 13.881], [5.055, 1.787, 16.153], [8.694, 7.606, 19.571], [0.372, 8.261, 16.03]]}, "structure_after_r2SCAN": {"cell_angstrom": [10.5, 10.5, 30.0], "elements": "O O O O Si O O Si O O O Si O O Si O O Si O O O O O O O O O O Si O Si O Si O O Si O Si O O O O Si O Si O O Si O O Si Si Si O O Si O O O O O Si Si O Si Si O Si Si Si O O O O O O O O O O O Hf Hf O Hf Hf O O O O O O O O O O O O O Hf O Hf O Hf O O O Hf O O O O Hf O O O O O Hf O Hf O Hf Hf Hf Hf Hf Hf Hf Hf O O O Hf Hf O O Hf O O O Hf O Hf O Ge O O O O O Ge O O O O Ge O Ac Ac O Ac Ac O Ge O", "tags": "1011110101001111001100110100100110001000100101010101011100000001010010011121111122212121112221212222221212111222111122121121111121221222222211121111111111111111111111", "positions_angstrom": [[1.144, 2.11, 9.907], [8.316, 8.392, 5.672], [2.737, 8.708, 11.781], [0.739, 3.898, 11.628], [1.219, 5.046, 12.6], [9.102, 7.916, 12.727], [6.318, 6.711, 5.494], [4.911, 3.72, 10.666], [1.421, 1.264, 5.748], [5.256, 2.352, 9.765], [6.534, 1.057, 6.173], [5.37, 5.598, 6.186], [6.124, -0.033, 10.678], [4.435, 4.913, 9.64], [6.136, 10.415, 12.303], [9.196, 6.153, 10.284], [9.181, 1.003, 5.814], [1.27, 0.757, 9.045], [9.747, 4.752, 20.558], [9.745, 1.547, 11.656], [0.269, 9.429, 5.948], [5.67, 9.144, 5.98], [10.42, 5.753, 13.239], [3.23, 7.224, 9.646], [2.613, 5.385, 7.789], [6.781, 9.122, 12.938], [7.86, 4.992, 8.35], [8.038, 2.604, 7.53], [3.292, 7.225, 11.333], [3.978, 0.631, 5.949], [2.709, 4.539, 6.404], [4.71, 6.908, 11.898], [3.132, 10.318, 11.875], [3.137, 3.019, 6.702], [5.168, 0.045, 8.246], [8.206, 8.943, 8.573], [1.102, 9.948, 9.904], [0.126, 0.5, 6.331], [1.202, 4.577, 5.812], [2.591, 0.856, 8.118], [2.042, 6.223, 11.801], [9.595, 8.329, 7.994], [6.825, 8.054, 6.255], [4.569, 10.536, 12.771], [2.78, 1.459, 6.617], [1.992, 4.311, 13.822], [8.992, 4.563, 6.01], [9.109, 6.601, 13.631], [10.44, 6.802, 6.02], [0.081, 3.254, 15.329], [10.389, 5.257, 6.493], [9.434, 2.216, 15.79], [3.793, 6.082, 8.629], [2.144, 0.731, 12.672], [9.357, 3.507, 9.923], [1.408, 4.208, 15.389], [3.939, 5.173, 5.517], [8.042, 10.459, 8.007], [7.034, 8.044, 7.884], [0.086, 0.824, 7.944], [4.993, 6.322, 7.586], [9.786, 8.22, 6.379], [7.77, 4.099, 7.0], [8.346, 8.884, 10.136], [9.235, 4.966, 9.219], [5.02, 0.737, 9.714], [6.305, 4.276, 6.342], [5.329, 0.082, 6.623], [10.485, 2.749, 10.792], [7.97, 1.132, 6.895], [10.423, 5.112, 8.127], [3.623, 0.309, 10.402], [1.693, 2.309, 18.768], [4.603, 4.613, 20.647], [5.738, 8.181, 24.182], [1.868, 9.985, 18.61], [6.678, 4.006, 18.752], [9.98, 1.141, 16.933], [2.592, 3.435, 16.101], [9.284, 5.642, 17.526], [8.5, 2.929, 22.42], [1.78, 9.926, 23.808], [4.366, 1.177, 22.709], [6.799, 1.476, 19.324], [9.614, 4.679, 22.709], [1.25, 6.917, 20.264], [5.778, 6.424, 22.226], [9.356, 3.068, 18.692], [9.151, 1.157, 14.506], [4.272, 1.214, 20.589], [8.18, 8.175, 24.234], [2.928, 1.177, 24.233], [3.251, 6.428, 22.421], [5.013, 8.753, 19.373], [0.487, 8.179, 24.18], [5.927, 3.85, 14.359], [5.738, 4.677, 24.184], [0.53, 9.925, 22.223], [2.928, 4.677, 24.236], [1.78, 6.427, 23.808], [8.179, 1.176, 24.232], [7.032, 9.926, 23.81], [9.338, 8.622, 17.636], [1.78, 2.925, 23.808], [3.854, 6.306, 18.517], [0.528, 6.428, 22.222], [2.295, 0.747, 16.005], [3.392, 9.894, 19.87], [8.477, 3.504, 13.082], [3.251, 2.928, 22.42], [8.502, 9.926, 22.419], [8.5, 6.428, 22.418], [8.677, 1.154, 18.759], [4.288, 10.939, 18.175], [6.193, 8.556, 16.992], [8.086, 2.988, 16.194], [8.179, 4.678, 24.236], [5.778, 2.919, 22.226], [0.959, 10.178, 16.903], [0.528, 2.918, 22.224], [3.145, 1.934, 17.429], [9.847, 1.283, 20.42], [7.031, 2.925, 23.81], [6.1, 10.165, 18.297], [10.534, 6.982, 16.729], [8.436, 4.913, 19.034], [5.689, 6.996, 18.13], [0.404, 3.024, 20.065], [4.365, 4.678, 22.712], [5.488, 2.793, 20.099], [2.928, 8.177, 24.234], [5.779, 9.925, 22.226], [4.125, 3.396, 18.565], [9.616, 1.178, 22.707], [7.031, 6.427, 23.81], [3.251, 9.927, 22.419], [0.488, 4.679, 24.178], [4.366, 8.179, 22.709], [5.738, 1.178, 24.182], [0.487, 1.177, 24.18], [9.875, 7.908, 20.455], [6.243, 3.733, 16.434], [7.495, 6.9, 19.199], [9.616, 8.178, 22.707], [1.07, 7.192, 18.372], [6.929, 4.308, 13.036], [1.838, 4.873, 19.96], [7.523, 10.869, 17.07], [1.223, 5.684, 15.864], [6.929, 1.26, 12.825], [7.647, 5.922, 13.2], [8.612, 1.794, 12.942], [3.97, 3.348, 11.875], [6.335, 4.341, 11.37], [2.661, 8.18, 20.635], [7.84, 9.748, 19.522], [3.466, 4.851, 19.325], [5.977, 5.65, 16.748], [8.031, 9.242, 15.378], [0.133, 8.115, 10.818], [8.99, 6.961, 15.174], [6.927, 7.234, 11.182], [3.631, 2.234, 13.961], [4.924, 2.301, 16.279], [8.687, 8.264, 19.235], [0.515, 8.735, 15.712]]}, "run_times": ["melt and quench of 2 cells with the learned potential PET-MAD, 64 runs (166 atoms): 2,563 to 6,130 s each on 4 vCPUs (AMD EPYC, Intel Xeon).", "r²SCAN relaxation, 128 runs (166 atoms): 280 to 3,673 s each on 16 vCPUs (AMD EPYC, Intel Xeon).", "HSE06 single point, 4 runs (166 atoms): 729 to 1,142 s each on 16 vCPUs (AMD EPYC)."]}